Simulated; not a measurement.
{"material": "amorphous SiO₂/largely crystalline HfO₂ with an oxide layer of 75% Ra and 25% Y", "family": "dipole layers between amorphous silica and largely crystalline hafnia", "design": {"dopant": "Ra", "codopant": "Y", "share": 25}, "added_cations_1e14_per_cm2": {"Ra": 5.44, "Y": 1.81}, "method": "Learned potentials made this structure. NEP89 quenched the two films, and PET-MAD relaxed them, and then, with every mass set to 25 u, melted the middle of the stack at 5000 K, held it at 3200 K for 4.5 ps, cooled it to 1400 K in 9 ps and then to 100 K, and relaxed it. r²SCAN at 500 eV (PAW, Γ point, dipole correction) then relaxed it for up to 12 steps, towards 0.12 eV/Å. Atoms tagged 0 stayed where the potentials put them, and those tagged 2 moved as one body. The undoped stacks' and crystalline oxides' values were calculated beforehand in the DFT code, with the same PAW files. A threshold shift is the vacuum step of a blank, which is the same stack with a layer of HfO₂, less this stack's.", "check_against_measurements": "This method missed its check: for six elements, differences between mean shifts were 0.32 V off, where 0.25 was allowed and predicting no change gives 0.44. That supports a large change's direction, and not its size. The other quantities are unchecked. No measured shift was compared for Ra. Measured with Y alone, in other stacks: −0.14 V for 0.1 nm of its oxide, and −0.22 V for 0.7 nm (Zheng et al., IEEE Transactions on Electron Devices, 2022).", "limits": "There is no silicon channel, gate metal or fixed charge, and the layer was put at the interface by hand. The potentials have no explicit long-range electrostatics. PET-MAD's energies favour large dipoles more than r²SCAN's do, so it probably exaggerates differences between layers. The slab's free faces can set its gap. The melt's height is fixed by an assumed volume for each oxide, which the added thickness mostly repeats.", "note": "This is one small glass. Its step scatters from glass to glass by 0.6 to 1.2 V, depending on the layer, so only the mean of many is a prediction. A state's shares are as the DFT code divides it among the atoms, and another division would give other shares.", "zero_of_the_shifts": "The blank only adds HfO₂ to HfO₂, which should shift nothing, yet its vacuum step lies 0.26 ± 0.05 V from that of the stack with no layer, for an unknown cause. So the zero of these shifts is unsure by about that much, and those from the blank were mostly more negative than the measured ones.", "threshold_shift_of_all_cells_V": {"mean": -0.952, "standard_error": 0.089, "cells": 128, "mean_from_the_stack_with_no_layer": -0.687}, "r2SCAN": {"vacuum_step_hafnia_less_silica_eV": 0.318, "slab_gap_eV": 2.869, "highest_filled_state_shares": {"Si": 0.0, "O": 0.92, "Hf": 0.03, "Ra": 0.04, "Y": 0.0}, "lowest_empty_state_shares": {"Si": 0.43, "O": 0.55, "Hf": 0.0, "Ra": 0.01, "Y": 0.01}, "threshold_shift_V": -2.15, "largest_force_left_eV_per_angstrom": 0.095, "dopants": {"Ra": {"effective_coordination_number": 5.59, "oxygen_bond_angstrom": 2.774, "share_of_its_oxygens_on_Si": 0.39, "share_of_its_oxygens_on_Hf": 0.57}, "Y": {"effective_coordination_number": 3.98, "oxygen_bond_angstrom": 2.164, "share_of_its_oxygens_on_Si": 0.62, "share_of_its_oxygens_on_Hf": 0.25}}, "Si_O_Si_bridges": 43, "oxygens_on_one_Si": 9, "O_O_bonds": 0}, "structure_from_the_learned_potentials": {"cell_angstrom": [10.5, 10.5, 30.0], "elements": "Si O O O O Si O Si O O O O O O O O Si O O O O Si Si O Si Si Si Si O O O O O O O O O Si O O O Si Si O O O Si O Si Si Si Si O O Si O O O O O O O Si Si O O Si Si O Si O O Hf O O O Hf O O Hf O Hf Hf Hf O O O Hf Hf Hf O O O O O O O O O O O Hf O Hf Hf O O O Hf Hf O Hf O Hf O O O O O Hf Hf O O O O O Hf O O O O Hf Hf O Hf O O O O O O O Hf Hf O Ra Ra O Y Ra O Ra O Ra Ra O Y O O O O", "tags": "11111001100110100000000001110111011111111100100110011011011010110000000121211111112121121212121212212222112111111121222221222111221221112222122211111111111111111", "positions_angstrom": [[2.532, 9.99, 11.023], [5.726, 3.3, 10.826], [7.6, 9.783, 12.571], [3.105, 6.024, 12.04], [3.873, 10.457, 10.281], [8.188, 0.898, 6.832], [1.486, 5.811, 5.183], [2.667, 1.633, 13.283], [7.556, 4.767, 11.937], [5.612, 6.841, 7.18], [10.018, 4.666, 8.442], [8.21, 3.227, 9.915], [0.195, 10.489, 15.061], [2.063, 1.444, 7.803], [8.805, 9.112, 10.353], [3.98, 1.221, 5.854], [5.26, 0.381, 6.425], [0.76, 6.857, 7.498], [5.217, 0.581, 8.026], [10.128, 4.132, 5.936], [8.543, 2.496, 7.159], [6.962, 6.324, 7.978], [1.515, 7.2, 6.092], [6.756, 0.891, 6.02], [4.861, 9.972, 9.134], [2.334, 6.736, 10.913], [9.525, 2.371, 10.403], [5.976, 10.035, 12.952], [9.312, 0.175, 5.858], [1.194, 2.344, 13.425], [7.598, 4.78, 14.657], [0.185, 4.815, 13.734], [3.102, 7.544, 6.306], [2.374, 8.321, 11.046], [5.63, 0.865, 12.082], [2.488, 0.21, 12.445], [6.259, 9.436, 9.764], [0.234, 9.161, 14.06], [1.314, 10.436, 10.102], [10.358, 1.778, 9.145], [6.691, 5.434, 9.396], [5.295, 2.436, 12.152], [1.259, 4.335, 5.896], [4.125, 8.691, 8.441], [1.59, 5.939, 9.772], [7.865, 5.227, 7.113], [2.407, 1.551, 6.173], [9.577, 8.158, 14.621], [7.644, 3.872, 13.359], [0.943, 5.465, 8.319], [9.067, 4.085, 7.191], [7.735, 9.167, 9.132], [6.003, 10.176, 14.548], [0.387, 9.993, 7.722], [8.938, 10.05, 11.676], [5.103, 8.732, 12.574], [1.448, 0.438, 5.477], [1.689, 8.474, 14.104], [8.967, 2.889, 13.392], [7.754, 7.709, 8.411], [8.985, 1.101, 11.258], [8.077, 10.421, 8.177], [7.035, 4.217, 10.447], [0.044, 3.449, 12.985], [0.643, 8.482, 5.54], [5.111, 9.277, 6.101], [0.287, 9.986, 6.099], [4.492, 8.036, 6.984], [2.027, 2.975, 5.439], [0.948, 0.635, 8.723], [1.867, 4.512, 7.4], [10.462, 3.319, 11.334], [8.527, 9.776, 23.278], [4.849, 6.878, 15.112], [4.646, 9.77, 24.765], [8.9, 0.95, 19.117], [10.22, 1.012, 20.627], [7.508, 9.843, 17.411], [3.527, 1.016, 19.1], [2.207, 6.297, 19.584], [8.758, 8.017, 19.262], [4.936, 8.026, 20.669], [0.692, 1.015, 24.375], [2.254, 9.769, 19.314], [7.412, 1.028, 22.995], [6.024, 6.271, 20.794], [8.802, 6.258, 21.136], [5.944, 1.022, 24.389], [7.508, 6.326, 19.333], [3.284, 6.26, 23.284], [3.536, 7.949, 19.17], [1.837, 9.762, 24.803], [7.373, 6.132, 17.37], [4.646, 6.264, 24.766], [0.84, 6.281, 21.052], [1.839, 6.26, 24.803], [1.035, 0.968, 18.935], [7.092, 6.276, 24.817], [1.842, 2.761, 24.802], [1.004, 4.72, 19.028], [4.696, 4.52, 22.801], [0.694, 8.013, 24.38], [4.692, 1.018, 22.803], [0.694, 4.513, 24.379], [2.196, 2.821, 19.132], [6.249, 8.094, 19.084], [4.649, 2.772, 24.758], [6.349, 1.287, 19.469], [7.768, 2.748, 19.135], [10.151, 8.004, 20.742], [1.873, 2.907, 17.197], [4.774, 0.911, 20.676], [3.533, 4.648, 19.081], [10.162, 4.548, 20.679], [9.939, 1.027, 22.792], [3.522, 6.262, 21.162], [9.944, 8.021, 22.796], [4.697, 8.012, 22.806], [9.897, 9.776, 24.75], [5.943, 4.522, 24.391], [8.53, 6.276, 23.284], [3.503, 9.762, 21.079], [7.414, 8.024, 22.998], [7.092, 2.774, 24.811], [7.089, 9.774, 24.808], [8.794, 9.787, 21.132], [4.801, 4.619, 20.669], [6.01, 9.76, 20.921], [2.166, 1.013, 22.987], [9.898, 6.271, 24.757], [7.881, 2.918, 17.163], [8.528, 2.777, 23.28], [3.282, 9.764, 23.286], [0.8, 9.743, 20.795], [7.476, 9.846, 19.445], [0.988, 7.878, 19.052], [9.941, 4.524, 22.795], [2.17, 8.011, 22.994], [7.414, 4.529, 23.0], [2.166, 4.512, 22.989], [3.835, 2.784, 21.056], [9.9, 2.772, 24.752], [5.945, 8.02, 24.393], [3.282, 2.764, 23.281], [2.34, 9.678, 17.285], [8.032, 0.988, 15.442], [7.411, 7.184, 13.704], [3.239, 1.293, 14.729], [1.806, 0.969, 16.28], [5.013, 8.911, 16.802], [8.787, 2.784, 21.063], [9.894, 4.634, 16.511], [3.71, 2.6, 12.448], [9.957, 8.736, 17.103], [5.521, 4.566, 16.562], [6.262, 2.975, 13.374], [3.562, 7.581, 13.605], [10.233, 9.603, 12.531], [0.858, 2.793, 20.716], [6.258, 4.114, 19.396], [8.853, 4.614, 19.137]]}, "structure_after_r2SCAN": {"cell_angstrom": [10.5, 10.5, 30.0], "elements": "Si O O O O Si O Si O O O O O O O O Si O O O O Si Si O Si Si Si Si O O O O O O O O O Si O O O Si Si O O O Si O Si Si Si Si O O Si O O O O O O O Si Si O O Si Si O Si O O Hf O O O Hf O O Hf O Hf Hf Hf O O O Hf Hf Hf O O O O O O O O O O O Hf O Hf Hf O O O Hf Hf O Hf O Hf O O O O O Hf Hf O O O O O Hf O O O O Hf Hf O Hf O O O O O O O Hf Hf O Ra Ra O Y Ra O Ra O Ra Ra O Y O O O O", "tags": "11111001100110100000000001110111011111111100100110011011011010110000000121211111112121121212121212212222112111111121222221222111221221112222122211111111111111111", "positions_angstrom": [[2.529, 9.995, 11.018], [5.691, 3.314, 10.787], [7.567, 9.79, 12.523], [3.141, 6.106, 12.031], [3.841, 10.475, 10.23], [8.188, 0.898, 6.832], [1.486, 5.811, 5.183], [2.643, 1.625, 13.26], [7.554, 4.765, 11.879], [5.612, 6.841, 7.18], [10.018, 4.666, 8.442], [8.163, 3.251, 9.799], [0.152, 10.516, 15.104], [2.063, 1.444, 7.803], [8.826, 9.115, 10.341], [3.98, 1.221, 5.854], [5.26, 0.381, 6.425], [0.76, 6.857, 7.498], [5.217, 0.581, 8.026], [10.128, 4.132, 5.936], [8.543, 2.496, 7.159], [6.962, 6.324, 7.978], [1.515, 7.2, 6.092], [6.756, 0.891, 6.02], [4.861, 9.972, 9.134], [2.333, 6.755, 10.9], [9.466, 2.381, 10.314], [5.946, 10.061, 12.897], [9.312, 0.175, 5.858], [1.158, 2.289, 13.23], [7.636, 4.789, 14.59], [0.243, 4.803, 13.595], [3.102, 7.544, 6.306], [2.318, 8.343, 10.953], [5.628, 0.876, 11.982], [2.549, 0.172, 12.448], [6.26, 9.426, 9.741], [0.132, 9.247, 14.032], [1.309, 10.51, 10.124], [10.327, 1.773, 9.069], [6.651, 5.444, 9.37], [5.294, 2.439, 12.126], [1.259, 4.335, 5.896], [4.125, 8.691, 8.441], [1.607, 5.933, 9.753], [7.865, 5.227, 7.113], [2.407, 1.551, 6.173], [9.414, 8.293, 14.499], [7.663, 3.875, 13.304], [0.943, 5.465, 8.319], [9.067, 4.085, 7.191], [7.746, 9.165, 9.143], [5.952, 10.219, 14.482], [0.387, 9.993, 7.722], [8.897, 10.1, 11.655], [5.061, 8.772, 12.489], [1.448, 0.438, 5.477], [1.55, 8.481, 14.034], [8.976, 2.889, 13.308], [7.754, 7.709, 8.411], [8.862, 1.124, 11.132], [8.077, 10.421, 8.177], [7.004, 4.218, 10.418], [0.039, 3.436, 12.873], [0.643, 8.482, 5.54], [5.111, 9.277, 6.101], [0.287, 9.986, 6.099], [4.492, 8.036, 6.984], [2.027, 2.975, 5.439], [0.948, 0.635, 8.723], [1.867, 4.512, 7.4], [10.406, 3.335, 11.216], [8.682, 9.929, 23.286], [4.801, 6.95, 15.065], [4.801, 9.922, 24.772], [9.017, 1.119, 19.133], [10.343, 1.163, 20.626], [7.607, 9.974, 17.452], [3.653, 1.167, 19.078], [2.325, 6.442, 19.601], [8.875, 8.192, 19.326], [5.063, 8.167, 20.664], [0.847, 1.168, 24.383], [2.355, 9.895, 19.305], [7.567, 1.18, 23.002], [6.15, 6.416, 20.826], [8.937, 6.393, 21.132], [6.099, 1.175, 24.396], [7.644, 6.462, 19.358], [3.439, 6.414, 23.292], [3.668, 8.082, 19.169], [1.992, 9.916, 24.81], [7.663, 6.358, 17.363], [4.801, 6.417, 24.773], [0.975, 6.424, 21.073], [1.994, 6.413, 24.81], [1.147, 1.088, 18.916], [7.246, 6.429, 24.824], [1.996, 2.914, 24.809], [1.139, 4.877, 19.025], [4.851, 4.673, 22.808], [0.849, 8.166, 24.387], [4.847, 1.17, 22.811], [0.848, 4.666, 24.386], [2.294, 2.97, 19.075], [6.383, 8.208, 19.118], [4.804, 2.925, 24.765], [6.477, 1.486, 19.554], [7.892, 2.907, 19.128], [10.294, 8.167, 20.75], [1.896, 3.003, 17.173], [4.874, 1.066, 20.675], [3.672, 4.787, 19.065], [10.299, 4.689, 20.673], [10.094, 1.18, 22.799], [3.652, 6.396, 21.165], [10.099, 8.174, 22.803], [4.852, 8.165, 22.814], [10.052, 9.929, 24.757], [6.098, 4.676, 24.398], [8.684, 6.429, 23.292], [3.619, 9.908, 21.079], [7.569, 8.177, 23.006], [7.247, 2.927, 24.818], [7.244, 9.927, 24.815], [8.93, 9.961, 21.158], [4.93, 4.763, 20.657], [6.118, 9.911, 20.901], [2.32, 1.166, 22.995], [10.053, 6.424, 24.765], [7.905, 3.024, 17.168], [8.682, 2.93, 23.287], [3.437, 9.916, 23.293], [0.932, 9.904, 20.82], [7.609, 10.004, 19.458], [1.11, 8.041, 19.093], [10.096, 4.677, 22.802], [2.325, 8.164, 23.002], [7.569, 4.682, 23.007], [2.321, 4.665, 22.996], [3.981, 2.938, 21.083], [10.055, 2.925, 24.759], [6.1, 8.173, 24.4], [3.437, 2.917, 23.288], [2.429, 9.748, 17.284], [8.019, 1.031, 15.438], [7.268, 7.209, 13.694], [3.132, 1.316, 14.73], [1.76, 1.001, 16.343], [5.105, 8.979, 16.85], [8.93, 2.947, 21.087], [9.862, 4.698, 16.431], [3.716, 2.586, 12.448], [9.938, 8.527, 17.041], [5.668, 4.723, 16.6], [6.286, 2.972, 13.322], [3.51, 7.692, 13.636], [10.221, 9.791, 12.505], [0.992, 2.934, 20.685], [6.414, 4.339, 19.38], [9.009, 4.733, 19.126]]}, "run_times": ["melt and quench of 2 cells with the learned potential PET-MAD, 64 runs (161 atoms): 4,298 to 8,013 s each on 4 vCPUs (AMD EPYC).", "r²SCAN relaxation, 128 runs (161 atoms): 317 to 2,439 s each on 16 vCPUs (AMD EPYC, Intel Xeon).", "HSE06 single point, 4 runs (161 atoms): 705 to 939 s each on 16 vCPUs (AMD EPYC, Intel Xeon)."]}